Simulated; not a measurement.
{"formula": "TiSi2", "space_group": "Cmcm", "property": "core-level shift in X-ray photoemission", "of": {"line": "Si 2p", "reference": "silicon, in space group 227"}, "method": {"name": "r²SCAN without spin–orbit coupling, with a core electron lifted to the Fermi level on one atom in a supercell of 54 atoms, and the valence electrons relaxed (ΔSCF). Our own script subtracts the reference crystal's result", "program": "VASP 6.6.1, with our DFT code and pydefect 0.10.1 for a charged supercell's images", "known_error": "In our tests on 43 lines of metals it missed the measured shifts by 0.3 eV on average, and Pd's and Pt's in intermetallics were about 0.6 too high."}, "notes": ["The reference is counted from its valence band's top, so the shift is higher than it would be from its Fermi level, by up to its gap. The reference's hole is corrected for its periodic images, and that is subtracted with it.", "The sites of Si are numbered as the structure lists them, and a value without a site is the mean over its atoms.", "A positive shift is a higher binding energy than the reference's. The initial-state part is from the level's depth in the ground state, and the screening part is positive where the hole is screened less well than in the reference. Satellites, vibrations and surfaces are left out.", "The level's depth is from the crystal's own cell, and the screening part from two runs of the supercell with the same settings, with the hole and without. There the hole's atom is a species of its own, and the others may have softer PAW files.", "The reference was calculated at its measured structure."], "structure": {"cell": {"a": 3.526, "b": 13.509, "c": 3.567}, "sites": [["Ti", "4c", 0, 0.1032, 0.25], ["Si", "4c", 0, 0.4417, 0.25], ["Si", "4c", 0, 0.7503, 0.25]], "relaxed_in": "r²SCAN", "starting_structure": "a calculated one from the Materials Project"}, "values": {"binding_energy_from_the_fermi_level_eV": 99.22, "binding_energy_shift_eV": 0.43, "initial_state_part_eV": 0.79, "screening_part_eV": -0.36, "binding_energy_from_the_fermi_level_by_site_eV": {"Si1": 99.18, "Si2": 99.27}, "binding_energy_shift_by_site_eV": {"Si1": 0.39, "Si2": 0.48}, "initial_state_part_by_site_eV": {"Si1": 0.71, "Si2": 0.87}, "screening_part_by_site_eV": {"Si1": -0.33, "Si2": -0.39}, "counted_from": "the Fermi level", "reference_counted_from": "the valence band's top"}, "ground_state": {"method": "r²SCAN", "program": "our DFT code", "energy_above_hull_meV_per_atom": 0, "magnetic_order": "none"}, "run_times": {"this_property": ["Our DFT code, r²SCAN DFPT permittivity and Born charges with their ground state (2 atoms, 9×9×9 k-mesh, 9×9×9 k-mesh for the density and further k-points of its own for the field's response): 3 s on 4 vCPUs (AMD EPYC).", "pydefect, image-charge correction: 2 s on 4 vCPUs (AMD EPYC).", "Its runs, timed or not, include those on its reference."]}}